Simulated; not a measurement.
{"material": "amorphous Hf₄₀Zr₃₅Ta₂₅ oxide", "family": "amorphous high-κ oxides", "design": {"base": "Ta", "second": "Hf", "second_percent": 40, "third": "Zr", "third_percent": 35, "fourth": null, "fourth_percent": 0, "nitrogen": 0}, "nominal_atomic_percent": {"Hf": 12.8, "O": 68.0, "Ta": 8.0, "Zr": 11.2}, "method": "One cell of this glass, which learned potentials quenched from the melt and DFT then relaxed. One cell's values scatter about the glass's. Springs kept the hot anions from pairing. So fast a quench leaves more disorder than a real glass has, and the composition may really crystallise or unmix. VASP then calculated the cells in r²SCAN+rVV10 at one k-point, without spin. A cell counts as relaxed if no force is over 0.15 eV/Å. A learned potential proposes how the ions follow a strain or a field, and directions in which it slides are pinned. That can leave one cell's modulus a fifth too high. The moduli are Voigt's averages, an upper bound. Neighbours are counted within 1.32 times the cation's usual distance to its three nearest anions, and their means are over the cations. The mean bond length averages each kind of bond's median. The formation energy is from the elements' crystals and molecules, whose runs had their own cutoff and k-meshes, with no correction. The electrons' responses are plain r²SCAN's. The spectrum is of independent electrons on a finer mesh, with the empty bands raised by HSE06's shift. Tauc's line is fitted where α is 30,000 to 200,000 per cm, and no gap is given where it ends well below the cells' lowest transitions. The index is at 633 nm, from ε∞ in a finite field, with that spectrum's dispersion.", "check_against_measurements": {"summary": "Against measurements on dense films and bulk glasses of oxides and oxynitrides, this method's mean error, and its root-mean-square error in a change, were: density 1% low and 5% (45 cases); Young's modulus 18% low and 21% (29 cases); index 1% high and 3% (34 cases); dielectric constant κ 3% low and 37% (76 cases); Tauc gap 13% low and 23% (31 cases, and 1 with no value). Over amorphous materials of all sorts, they were 1% high and 2% for 50 bond lengths, and 1% high and 13% for 53 coordination numbers. No formation energy or thermal conductivity was compared.", "properties": {"density": {"bar": "met", "least_change_taken_as_resolved": "12%"}, "Young's modulus": {"bar": "missed, with an error in a change of 21% (23% among films), against a bar of 11% and 64% for predicting no change", "least_change_taken_as_resolved": "26%"}, "refractive index": {"bar": "missed, with an error in a change of 4.1% among films, against a bar of 3.5% and 19% for predicting no change", "least_change_taken_as_resolved": "7%"}, "dielectric constant κ": {"bar": "missed, with an error in a change of 37% (45% among films), against a bar of 15% and 90% for predicting no change", "least_change_taken_as_resolved": "57%"}, "Tauc gap": {"bar": "missed, with an error in a change of 23%, against a bar of 9% and 39% for predicting no change", "least_change_taken_as_resolved": "26%"}, "mean bond length": {"bar": "missed, with an error in a change of 2.7% among films, against a bar of 2% and 22% for predicting no change", "least_change_taken_as_resolved": "4%"}, "mean coordination number": {"bar": "missed, with an error in a change of 13% (15% among films), against a bar of 10% and 69% for predicting no change", "least_change_taken_as_resolved": "17%"}}}, "known_limit": "In the comparison with measurements, five of nine films with much La or Zr had a calculated κ of 1.6 to 1.8 times the measured one, though two of LaLuO₃ had a third too little. So a rise in κ that comes from adding either may not be real.", "atoms_in_the_cell": {"Hf": 13, "O": 68, "Ta": 8, "Zr": 11}, "density_g_per_cm3": 7.791, "youngs_modulus_gpa": 131.638, "mean_coordination": 6.188, "mean_bond_length_angstrom": 2.078, "formation_energy_ev_per_atom": -3.497, "static_dielectric_constant": 21.475, "refractive_index": 2.155, "tauc_gap_ev": 4.945, "bulk_modulus_gpa": 102.235, "shear_modulus_gpa": 51.205, "electronic_dielectric_constant": 4.484, "hse06_gap_between_levels_at_gamma_ev": 4.922, "failures": [], "structure_from_the_learned_potential": {"cubic_cell_side_angstrom": 10.801, "positions_angstrom": {"Hf": [[1.158, 0.404, 6.348], [0.292, 4.477, 3.095], [9.038, 7.725, 9.301], [4.458, 10.483, 7.967], [8.655, 2.606, 1.916], [7.562, 10.534, 7.264], [8.462, 2.662, 8.61], [1.111, 7.082, 0.801], [2.082, 2.158, 8.951], [7.471, 0.377, 10.533], [10.416, 4.24, 10.606], [3.642, 10.095, 0.661], [7.303, 5.241, 0.545]], "O": [[9.282, 3.589, 3.652], [10.358, 8.227, 1.594], [4.724, 7.807, 0.813], [6.877, 3.7, 1.997], [0.041, 1.54, 5.101], [7.621, 6.868, 1.645], [1.708, 2.406, 6.992], [8.417, 1.552, 6.736], [10.195, 8.856, 4.053], [10.69, 8.827, 9.164], [0.621, 7.225, 6.189], [5.603, 9.257, 6.743], [2.252, 6.975, 2.397], [10.367, 10.032, 6.48], [3.658, 1.018, 2.04], [8.092, 7.493, 4.682], [3.706, 2.953, 0.672], [9.433, 3.81, 6.141], [7.152, 1.998, 4.508], [8.317, 8.686, 7.558], [4.121, 7.774, 4.879], [7.511, 9.92, 5.227], [1.878, 5.214, 7.371], [8.656, 0.582, 8.884], [8.306, 9.474, 2.457], [9.074, 4.57, 1.251], [4.726, 2.975, 4.245], [1.046, 4.519, 5.002], [10.331, 3.789, 8.575], [0.875, 5.095, 1.217], [2.719, 1.314, 5.062], [3.527, 7.357, 7.544], [10.08, 6.183, 3.327], [7.848, 4.494, 9.464], [3.959, 1.442, 8.88], [2.206, 0.676, 10.721], [5.715, 10.257, 0.636], [6.279, 6.559, 6.218], [9.061, 2.447, 10.65], [7.993, 9.108, 10.436], [10.187, 6.304, 10.22], [1.344, 0.527, 2.573], [4.106, 9.342, 9.573], [0.814, 0.556, 8.524], [7.279, 1.134, 1.619], [1.16, 2.867, 10.595], [5.998, 8.56, 3.405], [5.034, 0.057, 4.133], [5.388, 4.731, 0.348], [5.103, 5.235, 8.616], [2.341, 6.511, 10.029], [0.067, 2.71, 1.949], [3.071, 3.901, 9.126], [4.681, 5.475, 2.975], [10.152, 0.008, 0.564], [1.956, 9.755, 4.787], [4.261, 3.489, 6.582], [2.359, 3.346, 2.995], [9.096, 0.938, 3.338], [3.37, 9.335, 2.494], [2.695, 9.934, 7.148], [6.922, 3.674, 7.073], [7.067, 6.866, 9.57], [1.784, 9.064, 0.256], [5.72, 1.02, 6.794], [6.338, 10.29, 8.916], [6.602, 2.122, 9.627], [9.138, 6.337, 7.511]], "Ta": [[0.591, 10.256, 10.108], [8.904, 7.571, 2.855], [6.202, 8.21, 5.258], [9.147, 2.258, 5.06], [3.24, 0.046, 3.689], [5.822, 2.623, 5.87], [3.181, 5.81, 8.566], [1.932, 2.14, 1.498]], "Zr": [[6.988, 10.72, 3.337], [2.493, 8.154, 6.036], [5.957, 8.533, 10.263], [6.97, 5.625, 7.804], [10.356, 10.241, 2.627], [4.175, 7.368, 2.728], [4.836, 3.702, 2.291], [10.733, 5.096, 6.883], [4.92, 3.342, 9.767], [2.703, 3.292, 5.321], [9.684, 8.283, 5.952]]}}, "structure_relaxed_by_dft": {"cubic_cell_side_angstrom": 10.769, "positions_angstrom": {"Hf": [[1.138, 0.409, 6.35], [0.279, 4.484, 3.068], [9.017, 7.702, 9.277], [4.467, 10.447, 7.958], [8.617, 2.612, 1.922], [7.554, 10.484, 7.239], [8.464, 2.651, 8.565], [1.079, 7.06, 0.745], [2.073, 2.149, 8.948], [7.499, 0.379, 10.506], [10.377, 4.216, 10.589], [3.656, 10.06, 0.689], [7.272, 5.215, 0.522]], "O": [[9.244, 3.601, 3.663], [10.31, 8.203, 1.568], [4.643, 7.835, 0.816], [6.843, 3.697, 1.987], [0.01, 1.48, 5.074], [7.558, 6.871, 1.594], [1.654, 2.413, 6.996], [8.364, 1.549, 6.705], [10.165, 8.807, 4.041], [10.685, 8.775, 9.162], [0.622, 7.181, 6.194], [5.599, 9.201, 6.738], [2.198, 6.956, 2.377], [10.316, 9.98, 6.491], [3.669, 1.049, 2.065], [8.045, 7.471, 4.643], [3.681, 2.921, 0.621], [9.413, 3.789, 6.163], [7.12, 1.985, 4.468], [8.279, 8.618, 7.534], [4.095, 7.727, 4.865], [7.487, 9.89, 5.207], [2.079, 5.135, 7.09], [8.673, 0.578, 8.846], [8.286, 9.458, 2.455], [9.035, 4.572, 1.265], [4.698, 3.081, 4.318], [0.986, 4.454, 4.973], [10.372, 3.77, 8.56], [0.882, 5.08, 1.187], [2.672, 1.378, 5.058], [3.519, 7.405, 7.545], [10.037, 6.181, 3.3], [7.869, 4.479, 9.426], [3.95, 1.428, 8.872], [2.205, 0.661, 10.704], [5.729, 10.225, 0.681], [6.24, 6.51, 6.171], [9.024, 2.433, 10.622], [7.995, 9.077, 10.413], [10.143, 6.28, 10.206], [1.349, 0.551, 2.573], [4.114, 9.328, 9.571], [0.817, 0.538, 8.513], [7.248, 1.144, 1.613], [1.138, 2.84, 10.574], [5.958, 8.57, 3.383], [4.999, 0.094, 4.176], [5.365, 4.671, 0.305], [5.098, 5.233, 8.55], [2.245, 6.468, 9.893], [0.048, 2.725, 1.938], [3.023, 3.912, 9.098], [4.677, 5.471, 2.896], [10.096, 0.006, 0.583], [1.906, 9.751, 4.793], [4.278, 3.336, 6.73], [2.375, 3.377, 2.954], [9.058, 0.951, 3.323], [3.345, 9.333, 2.534], [2.71, 9.941, 7.115], [6.919, 3.67, 7.07], [7.052, 6.835, 9.537], [1.795, 9.032, 0.286], [5.745, 0.974, 6.8], [6.351, 10.236, 8.913], [6.608, 2.102, 9.558], [9.135, 6.292, 7.485]], "Ta": [[0.595, 10.224, 10.108], [8.85, 7.558, 2.809], [6.173, 8.179, 5.232], [9.1, 2.245, 5.032], [3.199, 0.088, 3.713], [5.82, 2.597, 5.884], [3.203, 5.793, 8.474], [1.942, 2.16, 1.494]], "Zr": [[6.933, 10.693, 3.31], [2.476, 8.137, 6.019], [5.959, 8.507, 10.265], [7.012, 5.627, 7.751], [10.334, 10.222, 2.654], [4.106, 7.355, 2.719], [4.8, 3.673, 2.266], [10.763, 5.033, 6.86], [4.908, 3.32, 9.651], [2.712, 3.357, 5.408], [9.649, 8.225, 5.931]]}}, "run_times": ["melt and quench on the learned potential PET-MAD-S 1.6 (with VASP's single points, to correct its pressure), 6 runs (97 to 103 atoms): 5,312 to 8,362 s each on 4 vCPUs (AMD EPYC).", "r²SCAN+rVV10 relaxation in VASP, 6 runs (97 to 103 atoms): 232 to 1,437 s each on 16 vCPUs (AMD EPYC, Intel Xeon).", "r²SCAN response to a field in VASP, 4 runs (97 to 100 atoms): 1,029 to 2,185 s each on 16 vCPUs (AMD EPYC, Intel Xeon).", "r²SCAN+rVV10 force constants in VASP, 4 runs (97 to 100 atoms): 465 to 872 s each on 16 vCPUs (AMD EPYC, Intel Xeon).", "r²SCAN+rVV10 elastic constants in VASP, 6 runs (97 to 103 atoms): 553 to 1,453 s each on 16 vCPUs (AMD EPYC, Intel Xeon).", "HSE06 levels in VASP, 4 runs (97 to 100 atoms): 178 to 417 s each on 16 vCPUs (AMD EPYC).", "r²SCAN optical spectrum in VASP, 4 runs (97 to 100 atoms): 397 to 1,234 s each on 16 vCPUs (AMD EPYC)."]}